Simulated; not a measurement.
{"formula": "Al2Si2O5(OH)4", "space_group": "P1", "property": "effective masses", "method": {"name": "r²SCAN+rVV10 without spin–orbit coupling or phonons, as the bare bands' conductivity masses, averaged over each edge's carriers at 300 K", "program": "The DFT code and BoltzTraP2 26.3.1", "known_error": "We have no test on bands as narrow as its holes', whose masses depend strongly on the functional, and whose real carriers often hop as small polarons, while in our tests the electrons' masses of 12 semiconductors were 8% off HSE06's."}, "notes": ["A carrier's mass is the harmonic mean over directions.", "The distance to the next band is the least at one k-point, among the states within 0.1 eV of the edge.", "Values are capped at 50 mₑ. A heavier mass is only rough, and the interpolation's noise can make it far too light.", "Coordinates of k are in the reciprocal axes of the conventional cell.", "The remaining notes are on the crystal's structure and ground state.", "The gap in r²SCAN+rVV10 is typically 20 to 30% too narrow, by our tests."], "caution": "Some of these results are doubtful; see the notes after them.", "structure": {"cell": {"a": 5.142, "b": 5.141, "c": 7.338, "alpha": 74.44, "beta": 84.5, "gamma": 60.2}, "sites": [["Al", "1a", 0, 0, 0], ["Al", "1a", 0.3291, 0.3293, 0.0018], ["H", "1a", 0.3462, 0.5685, 0.2603], ["H", "1a", 0.4642, 0.9179, 0.8512], ["H", "1a", 0.6849, 0.8898, 0.2617], ["H", "1a", 0.9601, 0.2766, 0.2491], ["Si", "1a", 0.0055, 0.8013, 0.6126], ["Si", "1a", 0.6626, 0.4582, 0.6145], ["O", "1a", 0.0407, 0.7251, 0.8386], ["O", "1a", 0.056, 0.2261, 0.1351], ["O", "1a", 0.2767, 0.1065, 0.848], ["O", "1a", 0.2909, 0.6099, 0.1299], ["O", "1a", 0.3264, 0.6326, 0.5183], ["O", "1a", 0.6609, 0.3451, 0.8401], ["O", "1a", 0.6753, 0.992, 0.13], ["O", "1a", 0.785, 0.703, 0.5422], ["O", "1a", 0.8609, 0.1721, 0.518]], "relaxed_in": "r²SCAN+rVV10", "starting_structure": "a measured one from the Crystallography Open Database"}, "values": {"electron_mass_mₑ": 0.49, "electron_masses_by_direction_mₑ": {"at 6° from [1−1−1]": 0.48, "across that direction": 0.5}, "electron_mass_within_layers_mₑ": 0.49, "electron_density_of_states_mass_mₑ": 0.49, "effective_density_of_conduction_states_at_300_K_per_cm3": 8.5e+18, "conduction_bottom_at": "Γ", "distance_to_the_next_conduction_band_eV": 2.81, "hole_mass_mₑ": 5.6, "hole_masses_by_direction_mₑ": {"along [110]": 3.3, "along [1−10]": 4.4, "normal to the ab plane": "over 50"}, "hole_mass_within_layers_mₑ": 3.7, "hole_density_of_states_mass_mₑ": 15, "effective_density_of_valence_states_at_300_K_per_cm3": 1.4e+21, "valence_top_at": "zone-boundary point k = (0.5, 0.5, 0)", "distance_to_the_next_valence_band_eV": 0.01}, "ground_state": {"method": "r²SCAN+rVV10", "program": "dft", "energy_above_hull_meV_per_atom": 10, "magnetic_order": "none"}, "notes_on_the_results": {"notes": ["Holes, whose edge lies at the zone-boundary point k = (0.5, 0.5, 0): 3.28 mₑ along [110], 4.36 along [1−10] and 190 normal to the ab plane, with a harmonic mean of 5.56. Within the layers the mass runs from 3.28 mₑ along [110] to 4.36 along [1−10], with a harmonic mean of 3.74. Their density-of-states mass, with all bands and valleys, is 14.8 mₑ. At the edge's own wavevector, the next band lies 0.31 eV lower. Among the states within 0.1 eV of the edge, that vertical distance falls to about 0.01 eV.", "HSE06 puts the valence top at zone-boundary point k = (0, 0.5, 0), so the holes' masses may differ from these."]}, "run_times": {"this_property": ["r²SCAN+rVV10 single point with band energies, 6 runs (17 atoms, 75 k-points): from 7 s (bands at 1 k-point) to 24 s (bands at 320 k-points) on 16 vCPUs (AMD EPYC), summing to 80 s.", "BoltzTraP2, band interpolation and Boltzmann transport (17 atoms, 4 bands, 686 irreducible k-points): 12 s on 4 vCPUs (Intel Xeon).", "Together these used 22 vCPU-minutes."]}}